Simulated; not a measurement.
{"material": "rutile TiO₂ with 1 Ba for Ti and 2 F for O in 8 formula units, in the lowest arrangement found, stress-free", "wanted": "its permittivity, soft modes and gap, as a capacitor's dielectric", "series": ["rutile TiO₂ with 1 Ba for Ti in 8 formula units, made neutral, in the lowest arrangement found, stress-free: what makes it neutral changes", "rutile TiO₂ with 1 M for Ti and 2 F for O in 8 formula units, in the lowest arrangement found, stress-free: M changes", "rutile TiO₂ with n times 1 Ba for Ti and 2 F for O, in the lowest arrangement found, stress-free: the share changes"], "method": "Plane-wave PAW DFT in VASP 6.6.1 (a patched build, r10 and r13), at 0 K and without spin, in a neutral periodic cell, Ti₇BaO₁₄F₂. It has a cutoff of 600 eV, mostly the GW potentials, a correction for Pulay stress, and 16 k-points, moved a quarter of a step off Γ. The learned potential PET-MAD relaxed all 29 distinct arrangements of the added and missing atoms. It then searched for distortions from 203 shaken starts, and PBEsol relaxed its lowest 7 minima and went on from the lowest. The arrangements had two searches, of which the second and longer favoured symmetric ones, and replaced the first only if PBEsol put it 3 meV per formula unit lower. Each functional relaxed the atoms and the lattice itself, and went on downhill wherever a vibration at Γ was unstable, alone or with a strain, whose stiffness was taken from the learned potential. So only distortions with this cell's period were tried. Force constants are by central differences: along all 69 directions in PBEsol, and along the soft and polar ones (13 in r²SCAN+rVV10 and 14 in the LDA) in the others, with PBEsol's between the rest. Optical permittivities and Born charges are by perturbation theory, which VASP doesn't have for meta-GGAs. So each permittivity that is labelled r²SCAN+rVV10 has that functional's structure and forces, but PBEsol's optical part and Born charges on that structure. For fields of 1 MV/cm, the atoms are relaxed at fixed strain under the field's forces on their zero-field Born charges, with the symmetry that the field leaves. Gaps are on a finer mesh through Γ. A hybrid's is for the r²SCAN+rVV10 structure, as PBEsol's gap there plus the hybrid's change from it on a coarse mesh. The dielectric-dependent hybrid is PBE0 with its share of exact exchange set to 1 over PBEsol's mean optical permittivity there.", "definitions": "Permittivities are relative and at fixed strain, for one domain with classical ions at 0 K, and have no part from moving walls, hopping defects or carriers. a, b and c are the conventional axes of the ideal rutile structure, as this cell deforms them. Where it shears them, values along a, b and c are along the three perpendicular directions that lie nearest to them. A mean is a third of the trace. A numerical range is for every force constant being 0.1 eV/Å² stiffer or softer, and a permittivity is given as over a value where a direction that carries a dipole is too flat to resolve. The permittivity between two fields is the change in electric displacement over the change in field, each applied to the relaxed cell. An axis's soft mode is the lowest transverse vibration that gives at least a tenth of the ions' permittivity along it, or else the one that gives most. Where several give about a tenth, a slight change in the forces can change which that is. A negative frequency is an imaginary one. A polar distortion is one that allows a polarisation which the ions on their ideal sites wouldn't, and may be only a dopant's off-centring. Shifts are from the nearest ideal sites, less the anions' mean shift. Their polarisation has no part from the electrons, and includes that of the atoms that move around a dopant or vacancy, which isn't ferroelectricity. Space groups hold within 0.012 Å, and coordinations are Hoppe's effective ones. A cell's framework is the bonds of the cations on Ti's sites, up to 1.3 times each one's mean length. The cell counts as its phase while it keeps most of the ideal framework's bonds, gains few others, and keeps roughly its shape, so it may be tilted, distorted, or rebuilt around a dopant.", "known_errors": ["Against measurements, where the first method is judged by marks that were set beforehand. In these checks alone, a cell with any polar distortion counts as having a 1/ε of 0, since none of the measured crystals is ferroelectric.", "1/ε of rutile, anatase, SnO₂ and GeO₂ at room temperature, in r²SCAN+rVV10, PBEsol and the LDA: 7 values are off by a mean 27%, 31% and 21%, or with signs −23%, −31% and −19% (mark 20%). That misses.", "1/ε of rutile, titanates and BaZrO₃ under 50 K, in r²SCAN+rVV10, PBEsol and the LDA: 6 values are off by a mean 32%, 49% and 31%, or with signs −27%, −49% and −2.7% (mark 20%). That misses.", "1/ε between undoped oxides or their axes, in r²SCAN+rVV10, PBEsol and the LDA: 20 changes are off by 23%, 24% and 26% of their mean size (mark 50%); the sign is right in 20, 20 and 20 of 20 (mark 80%). That passes. Scored again afterwards, with each polar cell's own permittivity: 20 changes are off by 24%, 26% and 26% of their mean size; the sign is right in 20, 19 and 20 of 20.", "1/ε with doping or alloying, in rutile, perovskites and MgO, where Al in rutile has only a sign, in r²SCAN+rVV10, PBEsol and the LDA: 7 changes are off by 132%, 122% and 136% of their mean size (mark 50%); the sign is right in 8, 5 and 7 of 10 (mark 80%). That misses. Scored again afterwards, with each polar cell's own permittivity: 7 changes are off by 62%, 72% and 63% of their mean size; the sign is right in 8, 6 and 7 of 10.", "SrTiO₃'s permittivity between ±1 MV/cm at room temperature, from a fit that is probably extrapolated, and which of two directions in rutile a field lowers more, in r²SCAN+rVV10, PBEsol and the LDA: 1 value is off by 39%, 54% and 17%, or with signs 39%, 54% and 17% (mark 30%); the sign is right in 1, 1 and 1 of 1 (mark 100%). That misses.", "Undoped oxides' soft modes at room temperature, in r²SCAN+rVV10, PBEsol and the LDA: 11 values are off by a mean 17%, 27% and 15%, or with signs −14%, −27% and −9% (mark 15%). That misses.", "Undoped oxides' lattice constants at room temperature, in r²SCAN+rVV10, PBEsol and the LDA: 12 values are off by a mean 0.2%, 0.3% and 1.2%, or with signs −0.2%, −0.3% and −1.2% (mark 0.5%). That passes.", "Undoped oxides' optical permittivity, which for the first method is PBEsol's on its structure, in r²SCAN+rVV10, PBEsol and the LDA: 7 values are off by a mean 15%, 16% and 15%, or with signs 15%, 16% and 15% (mark 10%). That misses.", "Undoped oxides' gaps, mostly optical ones, in HSE06, the dielectric-dependent hybrid, r²SCAN+rVV10, PBEsol and the LDA: 18 values are off by a mean 8%, 6%, 29%, 42% and 40%, or with signs −2.6%, 3.0%, −29%, −42% and −40% (mark 10%); 11 changes are off by 38%, 20%, 38%, 48% and 43% of their mean size (mark 50%); the sign is right in 10, 11, 10, 9 and 10 of 11 (mark 80%). That passes.", "Undoped rutile TiO₂ is much too soft here. Its permittivity in r²SCAN+rVV10 is about 270 along a and 440 along c, against a measured 90 and 167 at room temperature, and 115 and 251 at 4 K (Samara and Peercy). So it probably turns polar too readily with strain or dopants. In PBEsol even the stress-free crystal distorts, by its vibration at (½, ½, ¼), which the real one doesn't.", "A ferroelectric cell's permittivity is that of one frozen domain. So a dopant or strain that makes it more polar can lower it here, and yet raise it at room temperature, by bringing the Curie point nearer. No such permittivity has a check against measurements.", "A finer k-mesh moved a soft mode's force constant by up to 0.1 eV/Å² in rutile, anatase and SrTiO₃, which is about 3% of a permittivity of 100, and 30% of one of 1,000. Equivalent axes can differ by as much. Four cases were repeated whole on finer meshes, which moved their gaps by under 1%.", "In the first 63 repeats in Quantum ESPRESSO, with other potentials, PBEsol's 1/ε differed by a median 3%. Soft crystals differed more: KTaO₃'s permittivity was about 330 here and 2,500 there, and BaO's 109 and 75.", "A doped cell is one arrangement, and not an average over them. So the arrangement, and the cell's shape, can decide the sign of a change, and of a trend with the share.", "The learned potential slightly favours polar forms. Of the first 135 cells that were searched again from another seed, two ended lower, by 1 and 4 meV per formula unit. "], "static_permittivity_along_a_b_c": {"r²SCAN+rVV10": [32.0, 32.0, 28.3], "PBEsol": [34.0, 34.0, 31.0], "LDA": [29.2, 29.2, 26.7]}, "mean_static_permittivity": {"r²SCAN+rVV10": 30.7, "PBEsol": 33.0, "LDA": 28.4}, "principal_static_permittivities": {"r²SCAN+rVV10": [13.1, 28.3, 50.9], "PBEsol": [13.6, 31.0, 54.4], "LDA": [12.6, 26.7, 45.8]}, "optical_permittivity_along_a_b_c": {"PBEsol on the r²SCAN+rVV10 structure": [5.36, 5.36, 5.59], "PBEsol": [5.33, 5.33, 5.57], "LDA": [5.39, 5.39, 5.64]}, "along b (the most polarisable axis in PBEsol)": {"static_permittivity's_numerical_range": {"r²SCAN+rVV10": [31.4, 32.6], "PBEsol": [33.4, 34.7], "LDA": [28.7, 29.9]}, "permittivity_between_fields_of_±1_MV_per_cm": {"r²SCAN+rVV10": 31.9, "PBEsol": 33.9, "LDA": 29.1}, "polarisation_gained_in_each_field_uC_per_cm2": {"r²SCAN+rVV10": [2.75, 2.72], "PBEsol": [2.94, 2.9], "LDA": [2.5, 2.47]}, "energy_stored_in_each_field_J_per_cm3": {"r²SCAN+rVV10": [1.37, 1.35], "PBEsol": [1.46, 1.44], "LDA": [1.25, 1.22]}}, "soft_mode_along_a_b_c_per_cm": {"r²SCAN+rVV10": [214, 214, 232], "PBEsol": [203, 203, 106], "LDA": [207, 207, 241]}, "its_share_of_the_ions'_permittivity": {"r²SCAN+rVV10": [0.33, 0.33, 0.37], "PBEsol": [0.32, 0.32, 0.12], "LDA": [0.14, 0.14, 0.28]}, "the_cell's_lowest_and_highest_optical_vibration_per_cm": {"PBEsol": [59, 834]}, "gap_eV": {"r²SCAN+rVV10": 2.88, "PBEsol": 2.49, "LDA": 2.49, "HSE06": 4.07, "dielectric-dependent hybrid": 4.19}, "dielectric-dependent_hybrid's_share_of_exact_exchange": 0.184, "space_group": {"r²SCAN+rVV10": "Imm2, whose arrangement is itself polar", "PBEsol": "Imm2, whose arrangement is itself polar", "LDA": "Imm2, whose arrangement is itself polar"}, "a_b_c_A": {"r²SCAN+rVV10": [5.053, 5.053, 2.982], "PBEsol": [5.075, 5.075, 2.969], "LDA": [5.018, 5.018, 2.946]}, "angles_deg": {"r²SCAN+rVV10": [90.0, 90.0, 77.6], "PBEsol": [90.0, 90.0, 77.2], "LDA": [90.0, 90.0, 77.5]}, "volume_per_formula_unit_A3": {"r²SCAN+rVV10": 37.19, "PBEsol": 37.28, "LDA": 36.22}, "mean_polar_shift_of_Ti_along_a_b_c_A": {"r²SCAN+rVV10": [-0.014, -0.014, 0.0], "PBEsol": [-0.018, -0.018, 0.0], "LDA": [-0.017, -0.017, 0.0]}, "polarisation_of_the_ions'_shifts_by_formal_charges_uC_per_cm2": {"r²SCAN+rVV10": 7.9, "PBEsol": 7.2, "LDA": 7.4}, "what_explains_them_in_r²SCAN+rVV10": {"by_element": {"Ti": {"mean_bond_A": 1.918, "shortest_bond_A": 1.811, "coordination": 5.2, "largest_shift_A": 0.68, "mean_PBEsol_born_charge_along_a_b_c_e": [5.31, 5.31, 5.86]}, "Ba": {"mean_bond_A": 2.552, "shortest_bond_A": 2.413, "coordination": 5.7, "largest_shift_A": 0.71, "mean_PBEsol_born_charge_along_a_b_c_e": [2.83, 2.83, 2.83]}, "O": {"largest_shift_A": 0.72, "mean_PBEsol_born_charge_along_a_b_c_e": [-2.68, -2.68, -2.82]}, "F": {"largest_shift_A": 0.46, "mean_PBEsol_born_charge_along_a_b_c_e": [-1.21, -1.21, -2.16]}}, "framework's_bonds": {"ideal": 48, "lost": 3, "new": 4}, "valence_edge": {"over_the_mean_potential_at_the_oxygen_cores_eV": 122.43, "elements'_shares": {"O": 0.95}}, "conduction_edge": {"over_the_mean_potential_at_the_oxygen_cores_eV": 125.32, "elements'_shares": {"Ti": 0.94, "O": 0.05}}}, "changes": {"from": "rutile TiO₂, stress-free", "1000 over the mean static permittivity": {"r²SCAN+rVV10": 29.4, "PBEsol": 28.2, "LDA": 31.2, "methods_agree_on_the_sign": "yes"}, "the permittivity between fields of ±1 MV/cm along the most polarisable axis": {"r²SCAN+rVV10": -272.1, "PBEsol": -381.1, "LDA": -242.9, "methods_agree_on_the_sign": "yes"}, "the gap, in eV": {"r²SCAN+rVV10": 0.67, "PBEsol": 0.62, "LDA": 0.65, "HSE06": 0.67, "dielectric-dependent hybrid": 1.19, "methods_agree_on_the_sign": "yes"}}, "r²SCAN+rVV10_structure": {"cell_A": [[5.568, 5.568, 0.0], [4.479, -4.479, 0.0], [-5.024, -0.545, -5.965]], "fractional_positions": {"Ti": "0.4295 0.8846 0.7691; 0.1110 0.6287 0.2574; 0.8536 0.3713 0.7426; 0.1786 0.2648 0.5296; 0.6604 0.1154 0.2309; 0.6490 0.7352 0.4704; 0.5794 0.5000 0.0000", "Ba": "0.0869 0.0000 0.0000", "O": "0.3962 0.1914 0.7628; 0.3962 0.5715 0.7628; 0.4150 0.7355 0.4710; 0.1180 0.3715 0.3213; 0.1180 0.9498 0.3213; 0.1199 0.5000 0.0000; 0.7967 0.0502 0.6787; 0.7967 0.6285 0.6787; 0.9441 0.2645 0.5290; 0.6333 0.4285 0.2372; 0.3934 0.0000 0.0000; 0.7014 0.0000 0.0000; 0.6333 0.8086 0.2372; 0.8094 0.5000 0.0000", "F": "0.1194 0.7793 0.5587; 0.5607 0.2207 0.4413"}}, "notes_on_the_results": {"doubts": ["The rutile cell is partly rebuilt, since its framework has 4 bonds that the ideal phase lacks."]}, "run_times": ["a search with the learned potential PET-MAD, 3 runs (24 atoms): 144 to 180 s each on 16 vCPUs (AMD EPYC, Intel Xeon).", "a search with the learned potential PET-MAD, 3 runs (24 atoms): 181 to 345 s each on 32 vCPUs (AMD EPYC).", "PBEsol relaxation in VASP, 17 runs (24 atoms): 77 to 699 s each on 16 vCPUs (AMD EPYC, Intel Xeon).", "PBEsol forces on displaced atoms in VASP, 5 runs (24 atoms): 814 to 1,348 s each on 16 vCPUs (AMD EPYC, Intel Xeon).", "r²SCAN+rVV10 relaxation in VASP, 4 runs (24 atoms): 384 to 1,085 s each on 16 vCPUs (AMD EPYC, Intel Xeon).", "PBEsol permittivity and Born charges by perturbation theory in VASP, 3 runs (24 atoms): 785 to 1,684 s each on 16 vCPUs (AMD EPYC, Intel Xeon).", "r²SCAN+rVV10 forces on displaced atoms in VASP, 8 runs (24 atoms): 532 to 1,227 s each on 16 vCPUs (AMD EPYC, Intel Xeon).", "LDA relaxation in VASP, 4 runs (24 atoms): 116 to 290 s each on 16 vCPUs (AMD EPYC, Intel Xeon).", "LDA forces on displaced atoms in VASP, 5 runs (24 atoms): 124 to 631 s each on 16 vCPUs (AMD EPYC, Intel Xeon).", "r²SCAN+rVV10 relaxation under constant forces in VASP, 2 runs (24 atoms): 1,402 to 1,546 s each on 16 vCPUs (AMD EPYC).", "r²SCAN+rVV10 levels on a fine mesh in VASP (24 atoms): 473 s on 16 vCPUs (Intel Xeon).", "PBEsol relaxation under constant forces in VASP, 2 runs (24 atoms): 323 to 423 s each on 16 vCPUs (AMD EPYC).", "PBEsol levels on a fine mesh in VASP, 4 runs (24 atoms): 226 to 391 s each on 16 vCPUs (AMD EPYC, Intel Xeon).", "LDA permittivity and Born charges by perturbation theory in VASP (24 atoms): 1,181 s on 16 vCPUs (AMD EPYC).", "LDA relaxation under constant forces in VASP, 2 runs (24 atoms): 340 to 410 s each on 16 vCPUs (AMD EPYC).", "LDA levels on a fine mesh in VASP (24 atoms): 193 s on 16 vCPUs (Intel Xeon).", "HSE06 single point in VASP, 3 runs (24 atoms): 680 to 905 s each on 32 vCPUs (AMD EPYC).", "dielectric-dependent hybrid single point in VASP (24 atoms): 478 s on 32 vCPUs (Intel Xeon).", "a relaxation with the learned potential PET-MAD (24 atoms): 56 s on 8 vCPUs (AMD EPYC)."]}